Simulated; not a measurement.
{"step": "N–H → bare N + H in a nearby bond, in a cell of charge +1", "site": "a dangling bond on N, backed by two Si", "place": "0.3 Å into the amorphous SiO₂ from interface 2, strained Si₀.₇₅Ge₀.₂₅(110) under nitrided SiO₂", "stack": "nitrided SiO₂ on strained Si₀.₇₅Ge₀.₂₅(110)", "series": ["H that leaves one passivated site, to end in a nearby bond (at H131, a dangling bond on N, backed by two Si) in a stack of nitrided SiO₂ on strained Si₀.₇₅Ge₀.₂₅(110), by the charge", "X–H → bare X + H in a nearby bond, in a cell of charge +1 (X is the site's own atom), at the dangling bond that H131 leaves in a stack of nitrided SiO₂ on Si(110), and in stacks of the same bonding, by the channel's share of Ge"], "model": "The clean cell has 235 atoms and is 10.9 × 11.5 Å in the plane. It repeats 19 Å of Si₀.₇₅Ge₀.₂₅ and 13 Å of amorphous SiO₂, with no vacuum. In the plane the Si₀.₇₅Ge₀.₂₅ has r²SCAN's lattice constant of Si (a = 5.444 Å). The alloy has its share of Ge in each plane, at random, but its atoms that bond to the film's anions are all Si, and so are those that bear H. Its band edges are those of a 16-atom cell, which in r²SCAN lay within 0.06 eV (about 10% of the gap) of the mean of six random 64-atom ones. The film is one small, fully bonded network of about 2.3 g/cm³, which stands in for the glass. It has five N atoms near interface 1 and three near interface 2, but its band edges and permittivity are taken as the pure oxide's. The channel's atoms with one, two and three bonds to O or N number 11, 0 and 0 at interface 1, and 10, 0 and 1 at interface 2. The cell has the bonds of a model of nitrided SiO₂ on Si(110). That is one of 48 networks that were annealed by switching bonds under a model of springs, with four H atoms on chosen sorts of site. The learned potential PET-MAD relaxed the lowest, and r²SCAN chose among eight for a low energy, a clean gap, a small field in the channel and a usual density. The cell was aged until 47 anneals and pushes with PET-MAD proposed nothing that r²SCAN put 0.01 eV lower. r²SCAN then relaxed its atoms and its period. A real interface has many local structures, and this is only one.", "method": "Plane-wave PAW DFT in our DFT code, with waves that fade out about a cutoff of 510 eV and end at 561, the one k-point (¼, ¼, ¼) and 0.01 eV of Gaussian smearing. A model of springs sketched routes for this step, with its possible partners and the sides from which they meet. A learned potential followed those, and proposed 3 routes. The meta-GGA r²SCAN took a single point at each one's top, and relaxed the ends of each, with all atoms free in a fixed lattice. It ran a climbing-image nudged elastic band of five inner images on 3 of them, and the one with about the lowest top is given, with a preference for the named bonds and for low ends. The values in the screened hybrid HSE06 and the double range-separated hybrid HISS are single points on r²SCAN's structures. A charge's periodic images are removed by this study's own solution of Komsa and Pasquarello's model for layered dielectrics. A band edge is the bulk's in the same functional, lined up by the potential in its layer. Every functional's start, top and end were solved with a search for lower electronic states. This is one step at one site of one model, and another mechanism can be lower. The energies have no vibrations, tunnelling or temperature.", "known_errors": "Against 10 measured activation energies of H₂'s reaction with dangling bonds and of the H's loss, with zero-point terms, HSE06 was 0.35 eV off on average (16% of their size). That missed our marks, but beat predicting no change between like cases. The others' mean misses were: HISS 0.36 eV (17%), r²SCAN 0.39 eV (18%). At the Si and Ge of a channel, its barriers counted from H₂ in the gas were on average 0.33 eV too low (21%), and its energies to free an H atom 0.48 eV too high (18%). Some of the measured barriers count from H₂ dissolved in the oxide, which could move that first error by 0.1 eV (6%) either way. Those are all in Si, SiGe, SiC or SiO₂, and no other material's, passivant's or step's energy was checked. In 162 cases drawn at random, a wider search from another seed found a top over 0.1 eV lower in r²SCAN for 11, by up to 1.05 eV (65% of its barrier). In 124 cases, VASP's r²SCAN barrier on the same structures differed by 0.01 eV on average (0.9%).", "notes": ["In r²SCAN N130 doesn't end bare, but bonded to Si1 too.", "In r²SCAN H236 ends on Si3 alone, and not midway in a bond.", "The hybrids' values are single points on r²SCAN's path.", "In HSE06, HISS and r²SCAN throughout the step a carrier stays in the stack's own bands, or on atoms further from the site, so the reacting atoms have another charge than the cell's, and the energies have no correction."], "conventions": "The reaction energy is the end's less the start's. Each is this route's own local minimum, with the reactants or the products side by side, and their lowest form can lie well under it. Atoms keep their numbers in the clean stack, but for added ones and the site's own H, which follow those, and z runs across the layers. Each near atom is given in one periodic image, so a bond may cross the cell's edge. An IAO charge is an atom's charge in our DFT code's intrinsic atomic orbitals. This thin cell's gap is wider than the bulk's, so it can hold a carrier on atoms that it would leave in a thick layer.", "bonds_in_r²SCAN": {"broken": ["Si1–Si3", "N130–H236"], "formed": ["Si1–N130", "Si3–H236"]}, "barrier_eV": {"HSE06": 3.24, "HISS": 3.49, "r²SCAN": 3.05}, "reverse_barrier_eV": {"HSE06": 2.51, "HISS": 2.69, "r²SCAN": 2.33}, "reaction_energy_eV": {"HSE06": 0.73, "HISS": 0.8, "r²SCAN": 0.71}, "agreement_of_the_functionals": {"spread_of_the_barrier": "0.44 eV, or 14% of HSE06's barrier", "all_give_the_reaction_energy_one_sign": true}, "paths": {"r²SCAN": {"distance_along_it_angstrom": [0.0, 1.49, 2.94, 4.01, 5.49, 7.02, 8.75], "uncorrected_energy_eV": [0.0, 0.39, 1.67, 3.05, 2.07, 1.34, 0.71], "lengths_angstrom": {"Si1–Si3": [2.35, 2.34, 2.39, 2.64, 3.0, 2.56, 2.8], "Si1–N130": [3.15, 2.97, 2.9, 3.2, 3.38, 1.89, 1.77], "Si1–H236": [3.97, 2.99, 2.15, 1.66, 1.57, 1.76, 2.58], "Si3–H236": [2.36, 2.24, 1.99, 1.63, 1.64, 1.56, 1.5], "N130–H236": [1.02, 1.02, 1.02, 1.59, 2.62, 2.3, 2.53]}}}, "hydrogen's_vibrations_in_r²SCAN": {"moving_atoms_with_all_others_held": ["H236"], "harmonic_modes_per_cm": {"start": [512, 1182, 3320], "top": ["571i", 706, 1556], "end": [697, 861, 2008]}, "zero_point_energy_to_add_eV": {"barrier": {"H": -0.171, "D": -0.121}, "reverse_barrier": {"H": -0.081, "D": -0.057}, "reaction_energy": {"H": -0.09, "D": -0.063}}}, "rates": {"about": "Estimates as (kT/h) exp(−barrier/kT), with any zero-point term above, and with no entropy or tunnelling. They are for atoms that already lie as at that end, so the supply of a reactant isn't in them. A barrier under 0.15 eV has none, nor has a path with no top between its ends, or an end that is held or that lies over a dip. The isotope ratio is from the harmonic partition functions of the modes above. An error of 0.1 eV is a factor of 18 at 125 °C, and of 6 at 400 °C.", "forward at 125 °C": {"log10_per_second": {"HSE06": -25.9, "HISS": -29.1, "r²SCAN": -23.5}, "spread_in_decades": 5.6, "rate_over_that_with_D_for_every_moving_H": 4.6}, "forward at 400 °C": {"log10_per_second": {"HSE06": -9.8, "HISS": -11.7, "r²SCAN": -8.4}, "spread_in_decades": 3.3, "rate_over_that_with_D_for_every_moving_H": 2.6}, "reverse at 125 °C": {"log10_per_second": {"HSE06": -17.8, "HISS": -20.1, "r²SCAN": -15.5}, "spread_in_decades": 4.6, "rate_over_that_with_D_for_every_moving_H": 2.1}, "reverse at 400 °C": {"log10_per_second": {"HSE06": -5.0, "HISS": -6.4, "r²SCAN": -3.7}, "spread_in_decades": 2.7, "rate_over_that_with_D_for_every_moving_H": 1.7}}, "electrons_in_HSE06": {"gap of Si₀.₇₅Ge₀.₂₅, eV": 0.9, "start": {"iao_charges": {"H236": 0.33, "N130": -1.04, "Si1": 0.51, "Si3": 0.41}, "hirshfeld_spins": {"Ge63": 0.01, "Ge72": 0.01, "Si51": 0.01, "Ge58": 0.01}}, "top": {"iao_charges": {"H236": 0.11, "N130": -1.15, "Si1": 0.52, "Si3": 0.63}, "hirshfeld_spins": {"Ge72": 0.01, "Ge63": 0.01, "Si67": 0.01, "Si80": 0.01}}, "end": {"iao_charges": {"H236": -0.15, "N130": -1.08, "Si1": 0.93, "Si3": 0.53}, "hirshfeld_spins": {"Ge63": 0.01, "Ge72": 0.01, "Si49": 0.01, "Si51": 0.01}}}, "ends_in_r²SCAN": {"start": [{"atom": "H236", "bonds_angstrom": {"N130": 1.017}}, {"atom": "N130", "bonds_angstrom": {"H236": 1.017, "Si160": 1.688, "Si3": 1.71}, "bond_angles_degrees": [109.7, 117.4, 132.6]}, {"atom": "Si1", "bonds_angstrom": {"O199": 1.638, "Si23": 2.302, "Si7": 2.339, "Si3": 2.347}, "bond_angles_degrees": [97.9, 106.8, 107.6, 108.3, 112.1, 123.3]}, {"atom": "Si3", "bonds_angstrom": {"N130": 1.71, "Si1": 2.347, "Si14": 2.36, "Si4": 2.36}, "bond_angles_degrees": [100.9, 105.3, 106.4, 111.9, 112.3, 119.5]}], "end": [{"atom": "H236", "bonds_angstrom": {"Si3": 1.502}}, {"atom": "N130", "bonds_angstrom": {"Si3": 1.723, "Si160": 1.736, "Si1": 1.774}, "bond_angles_degrees": [106.5, 118.2, 127.5]}, {"atom": "Si1", "bonds_angstrom": {"O199": 1.615, "N130": 1.774, "Si7": 2.277, "Si23": 2.378}, "bond_angles_degrees": [93.2, 103.9, 109.5, 110.1, 118.9, 121.0]}, {"atom": "Si3", "bonds_angstrom": {"H236": 1.502, "N130": 1.723, "Si4": 2.304, "Si14": 2.319}, "bond_angles_degrees": [89.6, 93.4, 103.0, 117.1, 117.8, 122.5]}]}, "near_atoms_in_r²SCAN_angstrom": {"start": {"H236": [0.89, -1.92, -1.69], "N130": [0.81, -1.16, -1.01], "Si3": [-0.18, -1.43, 0.35], "Si1": [-1.45, 0.54, 0.37], "Si160": [1.62, 0.2, -1.58], "Si7": [0.01, 2.32, -0.05], "N129": [0.85, 1.75, -1.5], "O199": [-2.31, 0.62, -1.02], "Si14": [1.26, -1.57, 2.21], "Si18": [1.26, 2.41, 2.01], "O224": [3.07, 0.44, -0.92], "O180": [1.83, -0.2, -3.13], "Si23": [-2.82, 0.44, 2.22], "Si4": [-1.28, -3.52, 0.26], "O171": [-0.53, 1.29, -3.72], "Si158": [-3.56, 0.95, -1.97], "Si31": [-1.38, 0.44, 4.08], "Ge29": [-0.05, -1.53, 4.17], "O232": [1.16, -3.38, -2.86], "O170": [-2.38, -3.78, -0.96], "Si16": [-4.1, -1.54, 1.99], "Si13": [-2.69, -3.45, 2.16], "O221": [-1.19, -2.74, -3.89], "O194": [3.18, -3.54, -1.23], "Si156": [3.04, -0.6, -4.11], "Si21": [-4.09, 2.38, 2.1], "Si146": [2.2, -4.42, -2.17], "Si149": [0.09, -3.69, -4.06], "Si25": [-1.43, -3.46, 4.13], "O187": [1.33, -5.37, -1.16], "O195": [2.94, -2.09, -4.7]}, "top, those over 0.1 Å from the start": {"H236": [0.0, 0.0, 0.0], "N130": [1.11, -0.95, -0.64], "Si3": [-0.03, -1.58, 0.39], "Si160": [1.73, 0.26, -1.54], "Si14": [1.27, -1.61, 2.32], "O224": [3.23, 0.67, -1.05]}, "end, those over 0.1 Å from the start": {"H236": [-1.18, -1.19, 1.65], "N130": [-0.16, -0.37, -0.51], "Si3": [-0.18, -1.66, 0.63], "Si1": [-1.41, 0.78, 0.0], "Si160": [1.21, 0.24, -1.39], "Si7": [0.01, 2.56, -0.08], "N129": [0.91, 1.95, -1.49], "O199": [-2.53, 0.91, -1.16], "Si14": [1.47, -1.64, 2.26], "O224": [2.59, -0.03, -0.61], "O180": [1.47, -0.38, -2.88], "Si23": [-2.68, 0.4, 1.98], "Si4": [-1.29, -3.64, 0.24], "O171": [-0.65, 1.48, -3.63], "Si158": [-3.78, 1.09, -2.14], "Si31": [-1.36, 0.42, 3.96], "O232": [1.09, -3.32, -2.81], "O221": [-1.25, -2.63, -3.86], "Si156": [2.75, -0.63, -3.85], "Si21": [-4.13, 2.28, 1.94], "Si149": [0.04, -3.58, -4.02], "O195": [2.86, -2.07, -4.56]}}, "other_routes_in_r²SCAN": ["Its top lies 0.06 eV over the given one's.", "Its top lies 0.04 eV over the given one's."], "run_times": ["r²SCAN relaxation in our DFT code (235 atoms): 61 s on 16 vCPUs (AMD EPYC).", "r²SCAN single point with a search for lower states in our DFT code, 4 runs (235 atoms): 123 to 334 s each on 16 vCPUs (AMD EPYC).", "sketches of the reaction's routes from a model of springs: 4 s on 2 vCPUs (AMD EPYC).", "searches for saddles and their ends with a learned potential, and not DFT (235 atoms): 19 s on one shared H100.", "r²SCAN single point in our DFT code, 3 runs (235 atoms): 171 to 187 s each on 16 vCPUs (Intel Xeon, Intel Xeon Platinum 8488C).", "r²SCAN relaxation of a reaction's end in our DFT code, 6 runs (235 atoms): 168 to 333 s each on 16 vCPUs (Intel Xeon).", "r²SCAN elastic band in our DFT code, 3 runs (235 atoms): 1,231 to 1,877 s each on 32 vCPUs (AMD EPYC, Intel Xeon).", "HSE06 single point with a search for lower states in our DFT code, 3 runs (235 atoms): 539 to 1,241 s each on 32 vCPUs (AMD EPYC, Intel Xeon).", "HSE06 single point with a search for lower states in our DFT code (235 atoms): 33 s on one H100.", "HISS single point with a search for lower states in our DFT code, 3 runs (235 atoms): 674 to 1,001 s each on 32 vCPUs (AMD EPYC, Intel Xeon).", "HISS single point with a search for lower states in our DFT code (235 atoms): 48 s on one H100.", "r²SCAN displacements of hydrogen in our DFT code, 3 runs (235 atoms): 357 to 1,225 s each on 16 vCPUs (AMD EPYC, Intel Xeon, Intel Xeon 6975P-C)."]}